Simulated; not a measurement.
{"formula": "WFeRuIr", "space_group": "Pmmm", "property": "Bader charges", "method": {"name": "r²SCAN, with Bader's analysis of the density", "program": "our DFT code", "known_error": "In our tests on over 100 crystals, our DFT code's and VASP's mean charges of an element differed by 0.01 e in the median, and by about 0.3 e at most, in perchlorates, where our DFT code's match a calculation with all the electrons."}, "notes": ["A Bader charge is not an oxidation state: in a salt it's usually smaller, and in an alloy it also counts how the atoms share the space.", "Our own script averages the atoms' charges, and gives any maximum of the density on a bond between two like atoms of a non-metal or metalloid to those atoms.", "Electrons between the atoms, as in an electride, count as an atom's unless the density has a maximum there.", "The values leave out spin–orbit coupling.", "The remaining notes are on the crystal's structure and ground state.", "r²SCAN puts the magnetic metals Cr, Fe and Co too low in energy beside many of their compounds, so one that has been made can seem unstable, most of all where that element is among its competing phases.", "r²SCAN can give a metal moments that are too large, or that the real one lacks, and can choose the wrong order."], "caution": "The crystal's structure or ground state is in some doubt; see the notes after the results.", "structure": {"cell": {"a": 3.647, "b": 3.848, "c": 3.943}, "sites": [["W", "1a", 0, 0, 0], ["Fe", "1g", 0, 0.5, 0.5], ["Ru", "1f", 0.5, 0.5, 0], ["Ir", "1d", 0.5, 0, 0.5]], "relaxed_in": "r²SCAN", "starting_structure": "a calculated one from the Alexandria database"}, "values": {"mean_charges_e": {"W": 0.96, "Fe": 0.43, "Ru": -0.37, "Ir": -1.01}, "mean_basin_volumes_Å3": {"W": 13.2, "Fe": 10.1, "Ru": 14.7, "Ir": 17.3}}, "ground_state": {"method": "r²SCAN", "program": "our DFT code", "energy_above_hull_meV_per_atom": 142, "magnetic_order": "antiferromagnetic"}, "notes_on_the_results": {"notes": ["The remaining notes are on the crystal's structure and ground state.", "Against the structure on which the magnetic orders were first compared, the lowest one's relaxation strains the crystal by up to 1.7%."]}, "run_times": {"this_property": ["Our DFT code, r²SCAN single point with Bader charges (8 atoms, 1,872 k-points, spin-polarised): 2.1 min on 16 vCPUs (Intel Xeon)."]}}